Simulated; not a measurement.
{"material": "amorphous In₈₄W₁₆ oxide", "family": "amorphous oxide semiconductors", "design": {"base": "In", "second": "W", "second_percent": 16, "third": null, "third_percent": 0, "fourth": null, "fourth_percent": 0}, "nominal_atomic_percent": {"In": 30.66, "O": 63.5, "W": 5.84}, "method": "One cell of this glass, which learned potentials quenched from the melt and DFT then relaxed. One cell's values scatter about the glass's. Springs kept the hot anions from pairing. So fast a quench leaves more disorder than a real glass has, and the composition may really crystallise or unmix. VASP then calculated the cells in r²SCAN+rVV10 at one k-point, without spin. A cell counts as relaxed if no force is over 0.15 eV/Å. A learned potential proposes how the ions follow a strain or a field, and directions in which it slides are pinned. That can leave one cell's modulus a fifth too high. The moduli are Voigt's averages, an upper bound. Neighbours are counted within 1.32 times the cation's usual distance to its three nearest anions, and their means are over the cations. The mean bond length averages each kind of bond's median. The formation energy is from the elements' crystals and molecules, whose runs had their own cutoff and k-meshes, with no correction. The electrons' responses are plain r²SCAN's. ε∞ is from our DFT code, by perturbation theory on a 3×3×3 mesh, with the cells as VASP had relaxed them. The ions' part of κ is VASP's, with Born charges from a finite field at one k-point. The spectrum is VASP's, of independent electrons on a 3×3×3 mesh, with the empty bands raised by HSE06's shift. Tauc's line is fitted where α is 30,000 to 200,000 per cm, and no gap is given where it ends well below the cells' lowest transitions. The index is at 633 nm, from our DFT code's ε∞, with that spectrum's dispersion.", "check_against_measurements": {"summary": "Against measurements on dense films and bulk glasses of oxides and oxynitrides, this method's mean error, and its root-mean-square error in a change, were: density 1% low and 5% (45 cases); Young's modulus 18% low and 21% (29 cases); index 1% high and 3% (34 cases); dielectric constant κ 3% low and 37% (76 cases); Tauc gap 13% low and 23% (31 cases, and 1 with no value). Over amorphous materials of all sorts, they were 1% high and 2% for 50 bond lengths, and 1% high and 13% for 53 coordination numbers. No formation energy or thermal conductivity was compared. Those cases had ε∞ from VASP's finite field at one k-point, so the index and κ with our DFT code's ε∞ haven't been compared with measurements.", "properties": {"density": {"bar": "met", "least_change_taken_as_resolved": "12%"}, "Young's modulus": {"bar": "missed, with an error in a change of 21% (23% among films), against a bar of 11% and 64% for predicting no change", "least_change_taken_as_resolved": "26%"}, "refractive index": {"bar": "missed, with an error in a change of 4.1% among films, against a bar of 3.5% and 19% for predicting no change", "least_change_taken_as_resolved": "7%"}, "dielectric constant κ": {"bar": "missed, with an error in a change of 37% (45% among films), against a bar of 15% and 90% for predicting no change", "least_change_taken_as_resolved": "57%"}, "mean bond length": {"bar": "missed, with an error in a change of 2.7% among films, against a bar of 2% and 22% for predicting no change", "least_change_taken_as_resolved": "4%"}, "mean coordination number": {"bar": "missed, with an error in a change of 13% (15% among films), against a bar of 10% and 69% for predicting no change", "least_change_taken_as_resolved": "17%"}}}, "atoms_in_the_cell": {"In": 30, "O": 63, "W": 6}, "density_g_per_cm3": 7.026, "youngs_modulus_gpa": 87.355, "mean_coordination": 5.833, "mean_bond_length_angstrom": 2.12, "formation_energy_ev_per_atom": -1.892, "static_dielectric_constant": 21.983, "refractive_index": 2.167, "tauc_gap_ev": 3.225, "bulk_modulus_gpa": 93.367, "shear_modulus_gpa": 32.497, "electronic_dielectric_constant": 4.456, "hse06_gap_between_levels_at_gamma_ev": 2.882, "failures": [], "structure_from_the_learned_potential": {"cubic_cell_side_angstrom": 11.004, "positions_angstrom": {"In": [[10.992, 2.476, 9.068], [4.861, 4.991, 10.999], [0.417, 1.011, 2.795], [1.5, 5.868, 0.583], [4.007, 4.229, 5.516], [2.552, 0.006, 8.774], [1.79, 3.804, 3.221], [6.668, 7.16, 1.503], [2.361, 2.837, 0.155], [9.478, 4.139, 4.032], [6.85, 3.988, 2.227], [4.94, 2.891, 8.43], [9.433, 7.736, 10.976], [7.538, 0.573, 8.486], [8.862, 10.006, 2.392], [9.707, 4.742, 0.95], [9.551, 6.456, 7.232], [8.885, 1.75, 0.43], [2.146, 9.743, 4.733], [6.983, 6.262, 5.379], [7.966, 9.606, 5.618], [6.834, 7.826, 8.707], [4.827, 0.086, 6.319], [3.48, 6.657, 2.816], [4.086, 7.828, 6.481], [7.325, 3.17, 6.261], [3.907, 1.394, 3.006], [1.347, 9.328, 1.012], [3.86, 8.064, 10.203], [7.7, 4.484, 9.41]], "O": [[5.901, 0.493, 9.8], [0.221, 5.287, 7.725], [7.288, 0.445, 1.138], [3.026, 4.096, 7.458], [8.003, 5.001, 7.07], [2.557, 9.624, 10.286], [4.409, 0.407, 1.15], [10.865, 2.158, 7.056], [5.706, 9.046, 5.667], [0.644, 10.685, 8.045], [10.374, 8.34, 7.741], [2.69, 7.601, 1.063], [5.06, 8.807, 2.017], [5.632, 4.79, 9.104], [7.833, 7.727, 6.642], [9.481, 0.759, 9.357], [1.442, 4.05, 9.622], [9.719, 0.278, 4.014], [10.565, 8.491, 1.927], [0.625, 4.038, 1.416], [2.417, 6.736, 7.161], [1.757, 10.367, 2.751], [4.359, 10.773, 4.219], [6.961, 2.82, 0.068], [7.001, 10.209, 3.635], [5.335, 5.633, 2.065], [3.123, 4.677, 1.103], [0.984, 6.506, 2.795], [3.697, 8.207, 4.245], [4.912, 8.426, 8.367], [9.532, 10.811, 6.621], [5.053, 6.005, 6.021], [2.135, 1.983, 2.037], [6.893, 0.26, 6.535], [10.057, 6.089, 5.111], [1.469, 1.36, 10.004], [2.831, 5.302, 4.185], [9.075, 8.525, 4.024], [10.692, 6.209, 10.764], [4.406, 2.72, 10.526], [8.948, 2.433, 5.304], [7.64, 5.373, 0.645], [5.326, 2.817, 6.286], [7.19, 2.62, 8.308], [10.709, 9.307, 10.263], [9.443, 5.915, 2.73], [7.331, 4.459, 4.323], [0.657, 8.27, 4.736], [1.026, 0.549, 5.184], [2.712, 6.253, 9.705], [5.496, 2.453, 2.149], [6.469, 7.53, 3.723], [0.111, 2.782, 4.082], [9.483, 3.445, 10.184], [8.209, 9.562, 8.775], [8.441, 6.641, 9.261], [5.628, 7.111, 10.638], [8.824, 3.158, 2.144], [10.157, 0.355, 1.293], [7.953, 8.659, 0.979], [3.102, 9.792, 6.621], [3.166, 2.662, 4.431], [3.969, 1.123, 7.883]], "W": [[10.367, 1.162, 5.618], [10.182, 9.874, 8.621], [10.569, 7.304, 3.675], [5.492, 9.174, 3.707], [1.95, 5.355, 8.215], [5.808, 1.277, 0.435]]}}, "structure_relaxed_by_dft": {"cubic_cell_side_angstrom": 10.95, "positions_angstrom": {"In": [[0.036, 2.479, 9.0], [5.055, 4.986, 0.088], [0.461, 1.049, 2.768], [1.523, 5.791, 0.472], [3.974, 4.274, 5.403], [2.58, 10.863, 8.671], [1.777, 3.869, 3.099], [6.88, 7.035, 1.662], [2.448, 2.803, 0.071], [9.435, 4.012, 4.091], [6.802, 3.877, 2.31], [4.835, 2.965, 8.352], [9.464, 7.755, 0.163], [7.46, 0.548, 8.499], [8.745, 10.071, 2.375], [9.613, 4.782, 0.906], [9.437, 6.404, 7.344], [8.907, 1.738, 0.378], [2.135, 9.668, 4.76], [7.015, 6.178, 5.39], [7.893, 9.537, 5.67], [6.811, 7.787, 8.833], [4.801, 0.267, 6.26], [3.629, 6.718, 2.799], [4.123, 7.817, 6.533], [7.252, 3.009, 6.209], [3.848, 1.362, 2.97], [1.369, 9.364, 1.026], [3.884, 8.034, 10.288], [7.646, 4.384, 9.312]], "O": [[5.88, 0.188, 9.822], [0.212, 5.266, 7.58], [7.329, 0.444, 1.21], [3.047, 4.127, 7.379], [8.005, 4.86, 7.043], [2.605, 9.608, 10.298], [4.436, 0.285, 1.212], [10.791, 2.208, 6.992], [5.685, 9.068, 5.706], [0.648, 10.652, 7.974], [10.37, 8.258, 7.712], [2.584, 7.536, 1.139], [4.931, 8.639, 2.115], [5.569, 4.802, 9.051], [7.78, 7.647, 6.686], [9.447, 0.757, 9.284], [1.489, 4.067, 9.526], [9.754, 0.285, 3.963], [10.544, 8.57, 1.948], [0.599, 3.995, 1.301], [2.393, 6.731, 7.0], [1.822, 10.37, 2.775], [4.294, 10.741, 4.249], [7.007, 2.603, 10.906], [6.901, 10.246, 3.631], [5.384, 5.608, 2.218], [3.196, 4.648, 0.995], [0.605, 6.242, 2.723], [3.671, 8.182, 4.347], [4.899, 8.347, 8.426], [9.51, 10.714, 6.586], [5.058, 5.973, 5.984], [2.142, 2.002, 1.952], [6.888, 0.336, 6.497], [9.702, 6.019, 4.871], [1.526, 1.347, 9.882], [2.775, 5.386, 4.079], [8.954, 8.594, 4.026], [10.646, 6.211, 10.656], [4.498, 2.569, 10.482], [8.882, 2.32, 5.249], [7.355, 5.092, 0.546], [5.234, 2.754, 6.167], [7.055, 2.57, 8.256], [10.696, 9.282, 10.225], [8.961, 6.391, 2.255], [7.294, 4.366, 4.333], [0.607, 8.204, 4.601], [1.085, 0.53, 5.217], [2.619, 6.364, 9.574], [5.48, 2.374, 2.13], [6.469, 7.533, 3.81], [0.176, 2.79, 4.073], [9.474, 3.466, 10.098], [8.19, 9.503, 8.707], [8.385, 6.541, 9.299], [5.654, 7.108, 10.75], [8.837, 3.228, 2.168], [10.171, 0.383, 1.26], [7.861, 8.722, 0.927], [3.108, 9.794, 6.672], [3.14, 2.727, 4.325], [3.99, 1.141, 7.922]], "W": [[10.358, 1.11, 5.607], [10.151, 9.813, 8.576], [10.376, 7.311, 3.586], [5.456, 9.146, 3.756], [1.936, 5.391, 8.111], [5.797, 1.156, 0.413]]}}, "run_times": ["r²SCAN response to a field in our DFT code, 4 runs (99 to 104 atoms): 35 to 42 s each on one H100."]}